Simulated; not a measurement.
{"formula": "LiMg2InSe4", "space_group": "Pmn2_1", "property": "point defect", "of": {"defect": "Li on Mg's site"}, "method": {"name": "DD-RSH-CAM supercell at one k-point, with the atoms held where r²SCAN+rVV10 left them after a search in PBEsol, and corrected for its size", "program": "VASP 6.6.1, with our DFT code for the band gap and the permittivities, and pydefect 0.10.1 for the correction"}, "notes": ["Charges from +3 to −1 were calculated, in a supercell of 48 atoms whose images lie 9.9 Å apart. There, at one mean-value k-point, away from Γ, VASP relaxed 17 defect structures with PBEsol, and then, with r²SCAN+rVV10, the best at each charge that the defect held. A relaxation stops, often at its first step in the second functional, once it is predicted to gain under 4 meV more in the first or 8 meV in the second, and that gain is counted. One that runs out of steps may have up to 50 meV left. The size correction (after Kumagai and Oba) uses a static permittivity of 7.0 to 7.6 by axis.", "VASP then ran DD-RSH-CAM on four of the defect's structures and on the perfect cell, with the atoms held. Those are the states that were stable in r²SCAN or might become so, and the hybrid hasn't tested any other charge. The valence-band top is the perfect cell's highest level, moved by r²SCAN's step from its k-point to the true top, and the gap of 3.9 eV is DD-RSH-CAM's by our DFT code. DD-RSH-CAM's share of exact exchange falls from 100% at short range to 21% at long range, which is the inverse of the crystal's electronic permittivity, and is half way between at 0.4 Å.", "This Li has no valence electron left to give once the defect's charge is −1, so at +1 the further holes are on the host's atoms. Only the nearest neighbours are listed, so longer bonds may be left out.", "The remaining notes are on the crystal's structure and ground state.", "The gap in r²SCAN+rVV10 is typically 20 to 30% too narrow, by our tests."], "caution": "Some of these results are doubtful; see the notes after them.", "structure": {"cell": {"a": 8.431, "b": 7.248, "c": 6.813}, "sites": [["Li", "2a", 0, 0.1624, 0], ["Mg", "4b", 0.2486, 0.3324, 0.4988], ["In", "2a", 0, 0.8309, 0.4977], ["Se", "2a", 0, 0.1668, 0.6269], ["Se", "2a", 0, 0.8313, 0.1171], ["Se", "4b", 0.246, 0.3326, 0.1211]], "relaxed_in": "r²SCAN+rVV10", "starting_structure": "a calculated one from the Alexandria database"}, "values": {"host_band_gap_eV": 3.91, "stable_charges": [1, -1], "transition_levels": [{"charges": "+1/-1", "above_valence_band_eV": 1.03, "below_conduction_band_eV": 2.88}]}, "ground_state": {"method": "r²SCAN+rVV10", "program": "our DFT code", "energy_above_hull_meV_per_atom": 13, "magnetic_order": "none"}, "notes_on_the_results": {"notes": ["As the Fermi level rises through the gap, the defect's charge goes from +1 to −1. (+1/−1) lies 1.03 eV above the valence-band top and 2.88 eV below the conduction-band bottom. It takes more than one electron at once (negative U), and there the charge 0 lies 0.16 eV higher.", "Counting from the valence-band top, the study from r²SCAN+rVV10's energies, in HSE06's gap of 3.1 eV, has (+1/0) unsettled at 0.03 eV; (0/−1) at 0.83 eV. That puts (0/−1) 2.28 eV below HSE06's conduction-band bottom. That study's energy at a charge of 0 isn't plain r²SCAN's, whose self-interaction tends to spread a carrier. The trapped hole's energy is taken from its orbital, as calculated in the same structure without that carrier.", "At a charge of −1, it has 4 Se at 2.50 to 2.53 Å, where Mg had 4 Se at 2.57 Å. At a charge of +1, it has 4 Se at 2.41 to 2.58 Å, where Mg had 4 Se at 2.57 Å, and lies 0.5 Å off the site, and 2 Se atoms have moved 0.8 to 1.0 Å off their sites, and two Se have formed a bond of 2.42 Å.", "With self-interaction taken out, the study in r²SCAN traps a hole 0.83 eV from the valence-band top, at a charge of 0. Methods can differ by half an eV or more on such a carrier, even on one structure."], "on_the_method": {"known_error": "This sort of defect wasn't checked systematically, but donors' levels deeper than 0.1 eV were 0.4 eV from measured ones on average, and anion vacancies' 0.2 eV."}}, "run_times": {"this_property": ["Our DFT code, r²SCAN DFPT permittivity and Born charges with their ground state (16 atoms, 36 k-points, further k-points of its own for the field's response): 49 s on 16 vCPUs (Intel Xeon).", "Our DFT code, RPA@r²SCAN dielectric matrix at one q-point with its ground state (16 atoms, 2 k-points, 1,737 empty bands, 150 eV screening cutoff): 91 s on 16 vCPUs (Intel Xeon).", "Our DFT code, DD-RSH-CAM single point (16 atoms, 36 k-points): 3.4 min on 16 vCPUs (Intel Xeon).", "Our DFT code, DD-RSH-CAM's screened stand-in single point with band energies (16 atoms, 36 k-points, bands at 2 k-points): 5.3 min on 16 vCPUs (Intel Xeon).", "Our DFT code, r²SCAN single point, 2 runs (16 atoms): 16 s (24 k-points) and 33 s (96 k-points) on 4 vCPUs (Intel Xeon).", "Our DFT code, r²SCAN single point with band energies (16 atoms, 24 k-points, bands at 54 k-points): 28 s on 16 vCPUs (Intel Xeon).", "Our DFT code, r²SCAN single point with band energies, 2 runs (16 atoms, bands at 4 k-points): 20 s (24 k-points) and 26 s (54 k-points) on 4 vCPUs (Intel Xeon).", "Our DFT code, HSE06 single point with band energies (16 atoms, 36 k-points, bands at 2 k-points): 3.5 min on 16 vCPUs (Intel Xeon).", "Our DFT code, r²SCAN DFPT Γ-point phonons, permittivity and Born charges with their ground state (16 atoms, 36 k-points, further k-points of its own for the field's response): 2.1 min on 16 vCPUs (Intel Xeon).", "pydefect, finite-size charge corrections, 27 runs: 2 to 3 s each on 4 vCPUs (AMD EPYC), summing to 67 s.", "Its runs, timed or not, include those on the perfect crystal, and the semilocal search for the defect's structures."]}}